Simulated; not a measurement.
{"formula": "Ga3AlAs4", "space_group": "P-43m", "property": "a dopant's or impurity's charge states, levels and formation energy", "of": {"defect": "Ge on Al's site"}, "series": ["Guests on Al's site in Ga3AlAs4 (P-43m)", "Ge on Al's site in different crystals"], "results": {"r²SCAN": {"method": {"name": "r²SCAN supercell at one k-point, searched from several starting structures in PBEsol, corrected for its size, and set against HSE06's band edges, with the energies of the states that are stable or nearly so from a larger supercell of 96 atoms at four k-points", "program": "VASP 6.6.1 for the supercells and the alignment of the band edges, and our DFT code for the host's permittivities, gap in HSE06 and competing phases, with our own scripts for the search, the relaxations and the size correction", "known_error": "As it's run here, 16 levels of single donors were 0.12 eV from measured ones on average, or 39% of their mean depth. It gave no value for 4 more, which may be the harder ones. The tests of the method as it's run here weren't blind: the calculation, and our rules for which values count, were refined after results on those cases had been seen, though nothing was fitted to them. With earlier builds and no larger supercell, a blind test missed our pass mark on 20 donors, whose depths were 0.15 eV from measured ones on average (75% of the mean depth). Formation energies were checked only for 8 interstitial 3d metals in Si, and were 0.43 eV (16%) from measured ones on average, and mostly too low.", "formation_energies": "They are VASP's, all raised by 0.01 eV, which is our DFT code's difference from it on single points at a charge of +1, each with its own elements. That is because VASP's PAW files here are lighter."}, "values": {"host_band_gap_in_HSE06_eV": 1.67, "stable_charges": [1, 0], "transition_levels": [{"charges": "+1/0", "above_valence_band_eV": 1.62, "below_conduction_band_eV": 0.05}], "formation_energy_with_fermi_level_at_valence_band_top_eV": {"+1": -0.5, "0": 1.12, "-1": 2.98}, "formation_energy_with_fermi_level_in_mid_gap_eV": 0.34, "growth_for_these_energies": {"favours_the_defect": "most", "chemical_potentials_from_elements_at_0_K_eV": {"Ge": -0.05, "Al": -1.18}, "in_equilibrium_with": ["solid GeAs from the Materials Project", "solid AlAs from the Materials Project"]}, "unpaired_electrons": {"+1": 0, "0": 1}}, "bader_charges": {"method": "Bader's partition of r²SCAN's density in our DFT code, on VASP's structures and spins, in units of e. They are usually much smaller than formal charges.", "by_the_cell's_charge": {"+1": {"guest": 0.54, "atom_that_it_replaces": 2.1, "nearest_neighbours": [{"element": "As", "count": 4, "mean_charge": -0.64, "in_the_perfect_crystal": -1.1}]}, "0": {"guest": 0.48, "atom_that_it_replaces": 2.1, "nearest_neighbours": [{"element": "As", "count": 4, "mean_charge": -0.69, "in_the_perfect_crystal": -1.1}]}}}, "second_code": {"method": "Our DFT code repeated the stable states in r²SCAN as single points on VASP's structures and spins, with its own PAW files and its own energies of the elements. It then searched each for a lower electronic state, with the spin free and the atoms held. The structures, the band edges, any change in a larger supercell and any hydrogen-like estimate are taken from the first calculation, so those aren't checked.", "levels_above_valence_band": {"(+1/0)": {"VASP_eV": 1.62, "dft_eV": 1.63, "difference_as_percent_of_the_gap": 0.4}}, "formation_energy_from_the_elements_in_mid_gap": {"VASP_eV": 1.47, "dft_eV": 1.47, "difference_as_percent": 0.3}, "search_by_charge": {"+1": "It found no state more than 0.05 eV lower.", "0": "It found no state more than 0.05 eV lower."}}, "g0w0": {"method": "Our DFT code ran G₀W₀ from r²SCAN, without spin–orbit coupling, on the host's own cell, with a k-mesh of 3×3×3, and on the defect's closed shells, with the supercell's 48 sites and one k-point. A closed shell's quasiparticle gives the level with the atoms held, and our own code corrects that for the cell's size, taking its charge as a point. VASP's energy of the relaxation that follows is added where an electron leaves, and subtracted where one arrives. A level that takes several electrons at once is the mean of its steps. These levels weren't converged in the cell's size or checked against measurements, and a d or f level can depend strongly on the functional from which G₀W₀ starts.", "host's_gap_eV": 1.77, "levels": {"(+1/0)": {"r²SCAN's_level_as_percent_of_HSE06's_gap": 97, "G₀W₀'s_level_above_its_valence_band_eV": 1.8, "as_percent_of_its_gap": 102, "steps": [{"from_charge": 1, "to_charge": 0, "G₀W₀'s_level_with_the_atoms_held_eV": 1.96, "r²SCAN's_relaxation_energy_eV": 0.11, "change_in_a_larger_supercell_eV": -0.04}]}}}}, "HSE06": {"method": {"name": "HSE06 supercell at one k-point, with the atoms relaxed from where r²SCAN left them after a search in PBEsol, and corrected for its size, with r²SCAN's changes of energy in a larger supercell of 96 atoms at four k-points", "program": "Our DFT code, after the semilocal runs in VASP 6.6.1, with our own scripts for the search, the relaxations and the size correction", "known_error": "As it's run here, 19 levels of single donors were 0.10 eV from measured ones on average, or 32% of their mean depth. It gave no value for 1 more, which may be the harder ones. The tests of the method as it's run here weren't blind: the calculation, and our rules for which values count, were refined after results on those cases had been seen, though nothing was fitted to them. With an earlier build of VASP, no larger supercell and the atoms held, a blind test missed our pass mark on 20 donors, whose depths were 0.13 eV from measured ones on average (59% of the mean depth)."}, "values": {"host_band_gap_eV": 1.67, "stable_charges": [1, 0], "transition_levels": [{"charges": "+1/0", "rests_on": "a hydrogen-like model with r²SCAN's band mass", "above_valence_band_eV": 1.67, "below_conduction_band_eV": 0.0, "kind": "shallow donor"}]}}, "DD-RSH-CAM": {"method": {"name": "DD-RSH-CAM supercell at one k-point, with the atoms relaxed from where r²SCAN left them after a search in PBEsol, and corrected for its size, with r²SCAN's changes of energy in a larger supercell of 96 atoms at four k-points", "program": "Our DFT code, after the semilocal runs in VASP 6.6.1, with our own scripts for the search, the relaxations and the size correction", "known_error": "As it's run here, 20 levels of single donors were 0.15 eV from measured ones on average, or 50% of their mean depth, and mostly too deep. The tests of the method as it's run here weren't blind: the calculation, and our rules for which values count, were refined after results on those cases had been seen, though nothing was fitted to them. With an earlier build of VASP, no larger supercell and the atoms held, a blind test missed our pass mark on 17 donors, whose depths were 0.19 eV from measured ones on average (79% of the mean depth)."}, "values": {"host_band_gap_eV": 1.89, "stable_charges": [1, 0], "transition_levels": [{"charges": "+1/0", "above_valence_band_eV": 1.75, "below_conduction_band_eV": 0.14}]}}}, "agreement": "The functionals r²SCAN, HSE06 and DD-RSH-CAM agree that this defect can turn positive (a donor level), and that it is stable at a charge of +1 and 0. A level counts here however deep it is, and needn't dope the crystal. The one level that can be compared is (+1/0): r²SCAN, HSE06 and DD-RSH-CAM put it 97%, 100% and 93% of the way up their gaps, and differ by 7% of the gap. In HSE06 it is taken as shallow, with a hydrogen-like model's depth. These results aren't independent: the hybrids start from r²SCAN's structures and spins, or from each other's, and try no other charge, and r²SCAN takes HSE06's band edges.", "formation_energy_from_the_elements_in_mid_gap": {"about": "The guest comes from its element at 0 K, and any atom that it replaces returns to its own, so no compound limits their chemical potentials. The Fermi level is in the middle of HSE06's gap, and each method has its own lowest charge there. The elements have r²SCAN's structures and magnetic orders in each method, but for weak moments and moves worth under 0.05 eV, and any change that r²SCAN found in a larger supercell is added in each. Unless it's noted otherwise, the r²SCAN and rev-vdW-DF2 values are VASP's, shifted by our DFT code's difference from it on single points in r²SCAN. The HSE06 value comes from the same code and supercells as its levels, with no dispersion forces. The rev-vdW-DF2 value comes from single points in VASP on r²SCAN's structures and spins, at each charge within 0.5 eV of the lowest in r²SCAN. HSE06's and rev-vdW-DF2's formation energies haven't been checked against measurements.", "r²SCAN": {"program": "VASP, shifted towards our DFT code", "charge": 1, "energy_eV": 1.47}, "HSE06": {"program": "our DFT code", "charge": 1, "energy_eV": 1.41, "by_charge_with_fermi_level_at_valence_band_top_eV": {"+1": 0.57}}, "rev-vdW-DF2": {"program": "VASP, shifted towards our DFT code", "charge": 1, "energy_eV": 1.3}, "agreement": {"on_the_sign": "they agree", "spread_eV": 0.17, "spread_as_percent_of_the_mean_size": 12}}, "explaining_quantities": {"about": "These are for the first supercell, and the charges that came out stable, except those whose energy is only an estimate. Each functional relaxes from the last one's structure, and stops once it's predicted to gain under 8 meV more (16 in r²SCAN, after its first step), so distances may be a few hundredths of an Å off its own minimum, or still the last one's. One k-point can split bonds that should be equal, by as much as 6% for a soft centre in a narrow gap, and so a splitting of that size doesn't show a real distortion. A guest's move off its site may be false too. Orbitals are Kohn–Sham ones at the supercell's one k-point, which misses the band edges, and count from that functional's own valence-band top with no correction for the cell's charge, so they aren't transition levels. The nearest atoms needn't all be bonded.", "host_band_edges_on_r²SCAN's_structure_with_the_mean_potentials_aligned": {"r²SCAN": {"valence_band_top_eV": 0.0, "conduction_band_bottom_eV": 1.28}, "HSE06": {"valence_band_top_eV": -0.18, "conduction_band_bottom_eV": 1.49}}, "host_static_permittivity_in_r²SCAN_principal_values": [12.6, 12.6, 12.6], "r²SCAN": {"moments_and_shares": "within VASP's atomic spheres", "nearest_atoms_of_the_replaced_atom_Å": {"As": [2.45, 2.45, 2.45, 2.45]}, "by_charge": {"+1": {"no_atom_moved_in_this_functional": true, "nearest_atoms_Å": {"As": [2.46, 2.46, 2.46, 2.46]}, "guest_off_its_site_Å": 0.0, "largest_move_of_a_host_atom_Å": 0.04, "the_cell's_moment_μB": 0, "highest_filled_orbital": {"eV": -0.7, "percent_on_the_guest": 0}, "lowest_empty_orbital": {"eV": 1.67, "percent_on_the_guest": 21}}, "0": {"no_atom_moved_in_this_functional": true, "nearest_atoms_Å": {"As": [2.51, 2.51, 2.51, 2.51]}, "guest_off_its_site_Å": 0.01, "largest_move_of_a_host_atom_Å": 0.07, "the_cell's_moment_μB": 1, "moment_on_the_guest_μB": 0.12, "highest_filled_orbital": {"eV": 1.53, "percent_on_the_guest": 23}, "lowest_empty_orbital": {"eV": 1.74, "percent_on_the_guest": 18}}}}, "HSE06": {"moments_and_shares": "Hirshfeld's and Voronoi's, in our DFT code", "nearest_atoms_of_the_replaced_atom_Å": {"As": [2.45, 2.45, 2.45, 2.45]}, "by_charge": {"+1": {"no_atom_moved_in_this_functional": true, "nearest_atoms_Å": {"As": [2.46, 2.46, 2.46, 2.46]}, "guest_off_its_site_Å": 0.0, "largest_move_of_a_host_atom_Å": 0.04, "the_cell's_moment_μB": 0, "highest_filled_orbital": {"eV": -0.74, "percent_on_the_guest": 1}, "lowest_empty_orbital": {"eV": 2.06, "percent_on_the_guest": 9}}}}, "DD-RSH-CAM": {"moments_and_shares": "Hirshfeld's and Voronoi's, in our DFT code", "nearest_atoms_of_the_replaced_atom_Å": {"As": [2.45, 2.45, 2.45, 2.45]}, "by_charge": {"+1": {"no_atom_moved_in_this_functional": true, "nearest_atoms_Å": {"As": [2.45, 2.45, 2.45, 2.46]}, "guest_off_its_site_Å": 0.0, "largest_move_of_a_host_atom_Å": 0.04, "the_cell's_moment_μB": 0, "highest_filled_orbital": {"eV": -0.72, "percent_on_the_guest": 1}, "lowest_empty_orbital": {"eV": 2.12, "percent_on_the_guest": 8}}, "0": {"no_atom_moved_in_this_functional": true, "nearest_atoms_Å": {"As": [2.5, 2.5, 2.51, 2.51]}, "guest_off_its_site_Å": 0.01, "largest_move_of_a_host_atom_Å": 0.07, "the_cell's_moment_μB": 1, "moment_on_the_guest_μB": 0.12, "highest_filled_orbital": {"eV": 1.65, "percent_on_the_guest": 11}, "lowest_empty_orbital": {"eV": 2.13, "percent_on_the_guest": 8}}}}}, "structure": {"host": {"relaxed_in": "r²SCAN", "relaxed_by": "our DFT code", "cell": {"a": 5.671}, "sites": [["Ga", "3c", 0, 0.5, 0.5], ["Al", "1a", 0, 0, 0], ["As", "4e", 0.2498, 0.2498, 0.2498]], "starting_structure": "an ordered model of a disordered alloy, made by putting other elements into a structure from the Materials Project or the Crystallography Open Database and relaxing it with the learned potential PET-OMat"}, "defect_in_r²SCAN": {"supercell_vectors_Å": [[-5.671, -5.671, 5.671], [-5.671, 5.671, 5.671], [-5.671, 0.0, -11.342]], "the_16_nearest_atoms_from_the_guest_by_charge_Å": {"+1": [["As", 1.43, -1.41, -1.42], ["As", 1.43, 1.42, 1.42], ["As", -1.42, 1.42, -1.42], ["As", -1.43, -1.42, 1.42], ["Ga", -0.03, -2.83, -2.84], ["Ga", 0.04, -2.83, 2.84], ["Ga", -2.84, -2.83, -0.04], ["Ga", -0.02, 2.84, 2.84], ["Ga", 2.84, -2.83, 0.04], ["Ga", 0.03, 2.84, -2.84], ["Ga", -2.84, 0.04, 2.84], ["Ga", -2.85, 2.84, 0.03], ["Ga", 2.85, 2.84, -0.03], ["Ga", 2.85, -0.04, 2.84], ["Ga", 2.84, 0.04, -2.85], ["Ga", -2.85, -0.03, -2.85]], "0": [["As", -1.45, -1.46, 1.43], ["As", -1.46, 1.44, -1.44], ["As", 1.44, 1.46, 1.46], ["As", 1.43, -1.47, -1.45], ["Ga", 2.83, 0.01, -2.83], ["Ga", 0.01, 2.83, -2.84], ["Ga", -2.84, 0.02, 2.83], ["Ga", 2.84, -0.01, 2.84], ["Ga", 2.84, 2.84, -0.01], ["Ga", 0.01, -2.84, 2.84], ["Ga", -2.85, -0.02, -2.84], ["Ga", -0.02, 2.84, 2.86], ["Ga", 2.85, -2.85, 0.02], ["Ga", -0.03, -2.85, -2.86], ["Ga", -2.86, 2.84, 0.02], ["Ga", -2.86, -2.85, -0.02]]}}}, "notes": {"on all the methods": ["Charges from +1 to −1 were calculated, in a supercell of 48 atoms whose images lie 9.8 Å apart. There, at one mean-value k-point, away from Γ, VASP relaxed 42 defect structures with PBEsol, and then, with r²SCAN, the best at each charge that the defect held. A relaxation stops, often at its first step in the second functional, once it is predicted to gain under 4 meV more in the first or 8 meV in the second (16 after its first step), and that gain is counted. One that runs out of steps may have up to 50 meV left. The size correction (after Kumagai and Oba) uses a static permittivity of 12.6. Of the structures in PBEsol, 28 began from random distortions, at charges of +1, 0 and −1. Where PBEsol left other forms near the best there, the lowest few were relaxed in r²SCAN too. Last, three in PBEsol began from the best structure of a nearby charge. That stage found no clearly lower state that is counted.", "Only the nearest neighbours are listed, so longer bonds may be left out.", "Every value leaves out spin–orbit coupling, which in r²SCAN narrows the host's gap by 0.10 eV (8%).", "The host was relaxed with its symmetry kept. On a coarser k-mesh that both codes took, VASP's gap with the supercell's PAW files differs from our DFT code's in HSE06 by −0.017 eV (−1.0%), and in DD-RSH-CAM by −0.084 eV (−4.5%). The conduction-band bottom is set by our DFT code's gap, so depths below it from VASP's cells would change by as much against VASP's own.", "DD-RSH-CAM's share of exact exchange comes from the electronic permittivity in r²SCAN, and wasn't made self-consistent. Fitted to the screening in the random-phase approximation on r²SCAN's bands, its inverse range is 1.20 Å⁻¹.", "The search can still miss a lower structure. In 91 settled defects of a random sample, twelve further random starting structures at each charge that they held lowered the least energy at some Fermi level by over 0.1 eV in 11, in r²SCAN's first supercell. The median of those falls was 0.4 eV (17% of the gap), and the largest 1.9 eV. Counting unstable charges too, 27 of 424 states fell by over 0.1 eV. This record's values include no such further random structures.", "To scale any error here, 0.1 eV is 6% of this crystal's gap in HSE06. The tests and other runs of ours that the methods' notes cite mostly used earlier builds of the programs."], "on r²SCAN": ["Aligned by the mean electrostatic potential, HSE06's valence-band top lies 0.18 eV below r²SCAN's, and its conduction-band bottom 0.21 eV above r²SCAN's, whose gap is 1.28 eV with the supercell's settings. Unless it is said below, a deep level stays put while those edges move, so its depth changes by that edge's shift.", "With r²SCAN, VASP also relaxed the states that are stable or nearly so in a larger supercell, of 96 atoms whose images lie 13.9 Å apart, and corrected them likewise. That changed their energies by +0.02 eV at +1, −0.03 eV at 0 and −0.09 eV at −1. In that cell they and the perfect crystal were last relaxed with four k-points in place of one, which by itself changed their energies by up to 0.03 eV. The results include those changes, while the structures are the first cell's. Any other charge takes the change of the nearest one that was repeated. Counting from the valence-band top, the first cell alone gave (+1/0) shallow, under 0.01 eV from the conduction-band bottom by a hydrogen-like model.", "No negative state was found to be stable in the gap (though the crossing (0/−1) lies only 0.19 eV inside the conduction band).", "At a charge of +1, it has 4 As at 2.46 Å, where Al had 4 As at 2.45 Å. At a charge of 0, with one unpaired electron and 60% of the atoms' spin on one Ge and three As, it has 4 As at 2.51 Å, where Al had 4 As at 2.45 Å.", "At a charge of −1 it or the atoms near it can rearrange, but the best such structure that was found misses being stable by 0.19 eV where it comes nearest: it has 3 As at 2.48 Å and 2 Ga at 3.02 Å, where Al had 4 As at 2.45 Å (of which 1 As is now 3.67 Å away), and lies 1.4 Å off the site.", "These energies put the crystal 3 meV per atom above its competing phases of other formulas, which is within the functional's error, so it is taken as level with them, which narrows the chemical potentials' range or fixes them.", "With the Fermi level less than 0.50 eV above the valence-band top its energy is below zero, so it would form until it had pushed the Fermi level back.", "The chemical potentials rest on energies at 0 K in r²SCAN, by our DFT code, of the elements, the host and any competing phases, each relaxed within its symmetry and searched for lower magnetic states in small cells. Those phases were picked from lists of known and predicted crystals by earlier calculations and learned potentials' estimates, so one may have been missed. Unmeasured cells that seem to be only the host with a little of the guest weren't counted.", "The formation energy depends only on the difference between the two chemical potentials, and other pairs may give the same."], "on HSE06": ["Our DFT code then relaxed the perfect cell and three of the defect's structures in HSE06, on the same lattice. The perfect cell's atoms hardly moved. The valence-band top and the gap of 1.67 eV are HSE06's by our DFT code for the crystal's own cell, whose atoms were relaxed likewise, but on a k-mesh and with its symmetry kept. That hardly changed the gap.", "At each structure's end our DFT code searched for a lower electronic state, with the net spin free. The atoms were held in that search, so it can miss a state that is lower only once they have moved. For the states that count it found none more than 0.03 eV lower.", "With r²SCAN, VASP also relaxed the states that are stable or nearly so in a larger supercell, of 96 atoms whose images lie 13.9 Å apart, and corrected them likewise. That changed their energies by +0.02 eV at +1, −0.03 eV at 0 and −0.09 eV at −1. In that cell they and the perfect crystal were last relaxed with four k-points in place of one, which by itself changed their energies by up to 0.03 eV. HSE06 wasn't run in that cell, and its energies at those charges are given the same changes. Any other charge takes the change of the nearest one that was repeated.", "As the Fermi level rises through the gap, the defect's charge goes from +1 to 0. (+1/0) is shallow: no deeper state of its electron was found, and a hydrogen-like model with a calculated band mass of 0.099 free-electron masses binds it by under 0.01 eV. No negative state was found to be stable in the gap (though the crossing (+1/−1) lies only 0.11 eV inside the conduction band).", "Counting from the valence-band top, the study from r²SCAN's energies, in the same gap, has (+1/0) at 1.62 eV.", "At a charge of +1, it has 4 As at 2.46 Å, where Al had 4 As at 2.45 Å.", "At a charge of −1 it can rearrange, but the best such structure that was found misses being stable by 0.23 eV where it comes nearest: it has 3 As at 2.48 Å and 1 Ga at 3.02 Å, where Al had 4 As at 2.45 Å (of which 1 As is now 3.60 Å away), and lies 1.4 Å off the site.", "The defect's own relaxation in HSE06 gained 0.00 eV at +1, 0.00 eV at 0 and 0.02 eV at −1.", "A shallow level's depth isn't the hybrid's own, since the model takes the mass and permittivity that the study in r²SCAN used."], "on DD-RSH-CAM": ["Our DFT code then relaxed the perfect cell and three of the defect's structures in DD-RSH-CAM, on the same lattice. The perfect cell's atoms moved by up to 0.01 Å, which gained 0.01 eV, and the defect's structures were given the same moves beforehand. The valence-band top and the gap of 1.89 eV are DD-RSH-CAM's by our DFT code for the crystal's own cell, whose atoms were relaxed likewise, but on a k-mesh and with its symmetry kept. That widened the gap by 0.01 eV. DD-RSH-CAM's share of exact exchange falls from 100% at short range to 9% at long range, which is the inverse of the crystal's electronic permittivity, and is half way between at 0.4 Å.", "At each structure's end our DFT code searched for a lower electronic state, with the net spin free. The atoms were held in that search, so it can miss a state that is lower only once they have moved. For the states that count it found none more than 0.03 eV lower.", "With r²SCAN, VASP also relaxed the states that are stable or nearly so in a larger supercell, of 96 atoms whose images lie 13.9 Å apart, and corrected them likewise. That changed their energies by +0.02 eV at +1, −0.03 eV at 0 and −0.09 eV at −1. In that cell they and the perfect crystal were last relaxed with four k-points in place of one, which by itself changed their energies by up to 0.03 eV. DD-RSH-CAM wasn't run in that cell, and its energies at those charges are given the same changes. Any other charge takes the change of the nearest one that was repeated.", "As the Fermi level rises through the gap, the defect's charge goes from +1 to 0. (+1/0) lies 1.75 eV above the valence-band top and 0.14 eV below the conduction-band bottom. No negative state was found to be stable in the gap (though −1 misses by under 0.01 eV).", "Counting from the valence-band top, the study from r²SCAN's energies, in HSE06's gap of 1.7 eV, has (+1/0) at 1.62 eV. That puts (+1/0) 0.05 eV below HSE06's conduction-band bottom.", "At a charge of +1, it has 4 As at 2.45 Å, where Al had 4 As at 2.45 Å. At a charge of 0, with one unpaired electron and 44% of the atoms' spin on one Ge and four As, it has 4 As at 2.50 Å, where Al had 4 As at 2.45 Å.", "At a charge of −1 it can rearrange, but the best such structure that was found misses being stable by 0.00 eV where it comes nearest: it has 3 As at 2.47 Å, where Al had 4 As at 2.45 Å (of which 1 As is now 3.57 Å away), and lies 1.4 Å off the site.", "The defect's own relaxation in DD-RSH-CAM gained 0.00 eV at +1, 0.00 eV at 0 and 0.03 eV at −1."]}, "run_times": ["HSE06 single point, with a search for lower states, in our DFT code (48 atoms): 113 s on 8 vCPUs (AMD EPYC).", "HSE06 relaxation, with a search for lower states, in our DFT code, 4 runs (48 atoms): 70 to 489 s each on 8 vCPUs (AMD EPYC, Intel Xeon).", "HSE06 band edges of the host in our DFT code (8 atoms): 5 s on 16 vCPUs (AMD EPYC).", "HSE06 relaxation of the host's own cell in our DFT code (8 atoms): 14 s on 8 vCPUs (AMD EPYC).", "HSE06 band edges of the host in our DFT code (8 atoms): 12 s on 8 vCPUs (AMD EPYC).", "DD-RSH-CAM single point, with a search for lower states, in our DFT code (48 atoms): 141 s on 8 vCPUs (AMD EPYC).", "DD-RSH-CAM relaxation, with a search for lower states, in our DFT code, 4 runs (48 atoms): 105 to 468 s each on 8 vCPUs (AMD EPYC).", "DD-RSH-CAM band edges of the host in our DFT code (8 atoms): 8 s on 16 vCPUs (AMD EPYC).", "DD-RSH-CAM relaxation of the host's own cell in our DFT code (8 atoms): 29 s on 8 vCPUs (Intel Xeon).", "DD-RSH-CAM band edges of the host in our DFT code (8 atoms): 76 s on 8 vCPUs (Intel Xeon).", "HSE06 single point of a reference in our DFT code, 2 runs (1 to 2 atoms): 11 to 16 s each on 8 vCPUs (AMD EPYC).", "r²SCAN single point, with a search for lower states, in our DFT code, 3 runs (48 atoms): 27 to 76 s each on 8 vCPUs (AMD EPYC).", "r²SCAN single point of a reference in our DFT code, 2 runs (1 to 2 atoms): 2 to 4 s each on 8 vCPUs (AMD EPYC).", "G₀W₀ of the host in our DFT code (8 atoms): 9 s on 16 vCPUs (AMD EPYC).", "G₀W₀ of a doped supercell in our DFT code (48 atoms): 60 s on 16 vCPUs (Intel Xeon)."]}